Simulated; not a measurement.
{"material": "amorphous SiO₂/largely crystalline HfO₂ with an oxide layer of 75% Be and 25% Li", "family": "dipole layers between amorphous silica and largely crystalline hafnia", "design": {"dopant": "Li", "codopant": "Be", "share": 75}, "added_cations_1e14_per_cm2": {"Be": 5.44, "Li": 1.81}, "method": "Learned potentials made this structure. NEP89 quenched the two films, and PET-MAD relaxed them, and then, with every mass set to 25 u, melted the middle of the stack at 5000 K, held it at 3200 K for 4.5 ps, cooled it to 1400 K in 9 ps and then to 100 K, and relaxed it. r²SCAN at 500 eV (PAW, Γ point, dipole correction) then relaxed it for up to 12 steps, towards 0.12 eV/Å. Atoms tagged 0 stayed where the potentials put them, and those tagged 2 moved as one body. The undoped stacks' and crystalline oxides' values were calculated beforehand in the DFT code, with the same PAW files. A threshold shift is the vacuum step of a blank, which is the same stack with a layer of HfO₂, less this stack's.", "check_against_measurements": "This method missed its check: for six elements, differences between mean shifts were 0.32 V off, where 0.25 was allowed and predicting no change gives 0.44. That supports a large change's direction, and not its size. The other quantities are unchecked. No measured shift was compared for Be. No measured shift was compared for Li.", "limits": "There is no silicon channel, gate metal or fixed charge, and the layer was put at the interface by hand. The potentials have no explicit long-range electrostatics. PET-MAD's energies favour large dipoles more than r²SCAN's do, so it probably exaggerates differences between layers. The slab's free faces can set its gap. The melt's height is fixed by an assumed volume for each oxide, which the added thickness mostly repeats.", "note": "This is one small glass. Its step scatters from glass to glass by 0.6 to 1.2 V, depending on the layer, so only the mean of many is a prediction. A state's shares are as the DFT code divides it among the atoms, and another division would give other shares.", "zero_of_the_shifts": "The blank only adds HfO₂ to HfO₂, which should shift nothing, yet its vacuum step lies 0.26 ± 0.05 V from that of the stack with no layer, for an unknown cause. So the zero of these shifts is unsure by about that much, and those from the blank were mostly more negative than the measured ones. This layer's mean shift is negative from the blank and positive from the stack with no layer, so the calculation doesn't show which way it moves a threshold.", "threshold_shift_of_all_cells_V": {"mean": -0.21, "standard_error": 0.079, "cells": 128, "mean_from_the_stack_with_no_layer": 0.055}, "r2SCAN": {"vacuum_step_hafnia_less_silica_eV": -1.142, "slab_gap_eV": 4.391, "highest_filled_state_shares": {"O": 0.95, "Si": 0.0, "Hf": 0.04, "Li": 0.0, "Be": 0.01}, "lowest_empty_state_shares": {"O": 0.41, "Si": 0.0, "Hf": 0.58, "Li": 0.0, "Be": 0.0}, "threshold_shift_V": -0.148, "largest_force_left_eV_per_angstrom": 0.101, "dopants": {"Be": {"effective_coordination_number": 3.27, "oxygen_bond_angstrom": 1.582, "share_of_its_oxygens_on_Si": 0.33, "share_of_its_oxygens_on_Hf": 0.72}, "Li": {"effective_coordination_number": 3.42, "oxygen_bond_angstrom": 1.995, "share_of_its_oxygens_on_Si": 0.14, "share_of_its_oxygens_on_Hf": 0.86}}, "Si_O_Si_bridges": 44, "oxygens_on_one_Si": 8, "O_O_bonds": 0}, "structure_from_the_learned_potentials": {"cell_angstrom": [10.5, 10.5, 27.0], "elements": "O O O Si O Si Si Si Si O O O Si O O Si O O Si O Si O O Si O Si O Si O Si O O O O O Si O O Si O Si O O O O O O Si O O O O O O O Si O Si Si Si Si O Si O O O O O Si O O O O Hf O Hf Hf O O O O O O O O O Hf Hf O O O Hf O Hf O O O O Hf O Hf O O O Hf O Hf Hf O O O O Hf Hf Hf O Hf Hf O Hf O O O Hf Hf Hf O O O Hf O Hf O O O O O O O O Hf O O O O Li Be O Be O Be O O O Be Li Be O Be", "tags": "101001111001011111000011000010001111110101010010000100011110101101010100221221221222211121211122222122112111212212211112111122121221112121111222111111111111111", "positions_angstrom": [[5.218, 5.472, 13.683], [8.64, 5.703, 7.34], [2.385, 9.823, 8.906], [5.654, 4.928, 6.53], [6.681, 10.021, 8.639], [5.96, 0.958, 8.914], [0.645, 2.857, 10.291], [2.736, 7.056, 11.788], [1.175, 4.576, 8.866], [6.353, 4.644, 7.976], [8.553, 8.902, 7.221], [10.34, 2.662, 11.612], [1.719, 0.686, 8.32], [8.124, 0.404, 11.984], [8.255, 5.618, 12.278], [9.24, 9.796, 11.385], [4.563, 0.844, 9.777], [0.259, 10.23, 11.75], [2.967, 1.622, 5.751], [2.766, 3.223, 5.44], [8.082, 9.222, 8.719], [2.188, 3.916, 7.809], [7.32, 7.999, 9.617], [1.466, 0.149, 12.782], [8.873, 7.211, 5.192], [7.969, 4.474, 8.186], [9.904, 9.843, 5.18], [2.728, 4.519, 6.394], [1.503, 6.502, 12.563], [0.227, 0.651, 5.721], [0.451, 7.987, 6.562], [4.494, 1.259, 5.258], [7.759, 3.013, 12.044], [9.176, 9.839, 9.729], [8.168, 4.574, 9.793], [3.01, 8.353, 9.117], [1.344, 1.528, 9.65], [7.674, 6.534, 15.931], [8.563, 2.838, 5.798], [3.038, 0.336, 12.073], [8.208, 5.837, 5.769], [6.996, 1.74, 9.904], [2.876, 1.287, 7.346], [5.604, 1.386, 12.136], [8.455, 3.114, 7.412], [5.592, 3.574, 5.664], [2.25, 7.761, 10.408], [9.53, 8.482, 6.008], [0.432, 0.506, 7.337], [6.58, 5.996, 5.721], [1.726, 0.815, 5.059], [3.639, 8.044, 12.713], [4.114, 5.325, 6.655], [0.811, 6.047, 8.348], [7.326, 1.817, 5.383], [5.239, 5.748, 12.107], [5.485, 9.54, 11.31], [4.536, 0.39, 11.362], [5.874, 8.241, 10.4], [1.43, 6.865, 7.096], [7.124, 1.624, 11.525], [1.761, 5.754, 5.945], [7.606, 4.46, 11.304], [10.388, 3.575, 8.993], [8.563, 4.352, 5.113], [5.998, 4.61, 11.259], [5.712, 1.647, 7.497], [4.616, 8.102, 9.394], [5.797, 2.002, 5.926], [8.751, 8.381, 11.964], [2.737, 7.598, 7.726], [9.898, 2.016, 5.417], [8.301, 3.055, 20.127], [9.775, 10.054, 21.512], [0.16, 4.473, 13.666], [9.777, 3.054, 21.512], [1.938, 8.304, 20.409], [2.174, 8.382, 18.283], [0.571, 4.802, 21.88], [3.051, 6.554, 20.124], [1.545, 2.972, 15.977], [5.772, 6.556, 19.93], [8.63, 1.305, 21.94], [3.379, 4.804, 21.938], [8.299, 6.557, 20.128], [4.792, 7.348, 15.604], [2.913, 3.26, 17.346], [0.13, 1.666, 15.596], [0.57, 8.304, 21.883], [6.198, 7.123, 11.64], [5.771, 10.054, 19.931], [5.238, 0.86, 16.028], [6.423, 10.143, 17.186], [8.755, 6.579, 17.668], [0.524, 3.053, 19.924], [5.819, 1.303, 21.887], [3.053, 3.054, 20.124], [8.63, 8.306, 21.941], [4.525, 3.053, 21.514], [4.244, 0.446, 17.869], [7.188, 1.305, 20.416], [3.378, 1.305, 21.937], [9.996, 6.804, 14.265], [0.954, 1.484, 13.617], [7.19, 4.805, 20.414], [3.816, 5.9, 11.4], [3.601, 8.771, 14.518], [2.367, 10.209, 17.429], [0.522, 10.053, 19.925], [4.752, 8.258, 18.083], [0.522, 6.554, 19.925], [8.631, 4.806, 21.94], [10.443, 8.526, 15.289], [7.186, 8.305, 20.417], [1.94, 4.802, 20.409], [9.557, 2.161, 17.201], [5.325, 5.02, 15.67], [8.958, 5.054, 14.77], [2.255, 7.923, 15.786], [4.522, 10.053, 21.515], [10.15, 7.773, 17.051], [7.163, 4.095, 15.159], [8.449, 4.76, 18.489], [6.752, 8.508, 16.031], [1.939, 1.304, 20.408], [9.775, 6.554, 21.512], [4.701, 2.948, 16.336], [5.82, 4.803, 21.884], [9.214, 2.689, 14.445], [4.523, 6.552, 21.514], [5.774, 3.053, 19.93], [3.368, 6.99, 17.216], [9.925, 5.008, 16.48], [8.469, 9.153, 15.16], [3.377, 8.304, 21.936], [3.338, 0.064, 15.585], [0.57, 1.305, 21.88], [5.236, 5.778, 17.556], [1.699, 4.587, 18.291], [1.933, 1.543, 18.196], [10.12, 3.734, 18.108], [3.05, 10.054, 20.125], [8.299, 10.055, 20.128], [5.818, 8.304, 21.89], [0.615, 10.339, 16.224], [1.695, 4.613, 14.988], [5.261, 9.816, 18.34], [1.726, 4.147, 10.352], [0.361, 5.966, 13.248], [5.574, 9.612, 14.732], [5.733, 7.02, 18.394], [7.204, 7.8, 18.156], [1.547, 9.404, 13.824], [6.802, 1.446, 14.948], [7.916, 7.124, 11.922], [7.312, 10.422, 13.94], [10.398, 2.94, 13.115], [3.236, 5.093, 16.143], [7.647, 2.649, 14.827]]}, "structure_after_r2SCAN": {"cell_angstrom": [10.5, 10.5, 27.0], "elements": "O O O Si O Si Si Si Si O O O Si O O Si O O Si O Si O O Si O Si O Si O Si O O O O O Si O O Si O Si O O O O O O Si O O O O O O O Si O Si Si Si Si O Si O O O O O Si O O O O Hf O Hf Hf O O O O O O O O O Hf Hf O O O Hf O Hf O O O O Hf O Hf O O O Hf O Hf Hf O O O O Hf Hf Hf O Hf Hf O Hf O O O Hf Hf Hf O O O Hf O Hf O O O O O O O O Hf O O O O Li Be O Be O Be O O O Be Li Be O Be", "tags": "101001111001011111000011000010001111110101010010000100011110101101010100221221221222211121211122222122112111212212211112111122121221112121111222111111111111111", "positions_angstrom": [[5.293, 5.326, 13.48], [8.64, 5.703, 7.34], [2.373, 9.815, 8.899], [5.654, 4.928, 6.53], [6.681, 10.021, 8.639], [5.998, 0.969, 8.906], [0.656, 2.83, 10.26], [2.914, 6.99, 11.678], [1.165, 4.569, 8.854], [6.353, 4.644, 7.976], [8.553, 8.902, 7.221], [10.333, 2.555, 11.552], [1.719, 0.686, 8.32], [8.218, 0.369, 11.939], [8.322, 5.562, 12.246], [9.31, 9.748, 11.335], [4.608, 0.834, 9.755], [0.339, 10.138, 11.7], [2.967, 1.622, 5.751], [2.766, 3.223, 5.44], [8.082, 9.222, 8.719], [2.188, 3.916, 7.809], [7.344, 7.968, 9.545], [1.603, 0.033, 12.677], [8.873, 7.211, 5.192], [7.969, 4.474, 8.186], [9.904, 9.843, 5.18], [2.728, 4.519, 6.394], [1.868, 6.367, 12.646], [0.227, 0.651, 5.721], [0.451, 7.987, 6.562], [4.494, 1.259, 5.258], [7.822, 2.972, 12.048], [9.212, 9.823, 9.691], [8.274, 4.556, 9.769], [3.013, 8.356, 9.11], [1.402, 1.519, 9.656], [8.011, 6.434, 15.738], [8.563, 2.838, 5.798], [3.15, 0.242, 11.987], [8.208, 5.837, 5.769], [7.056, 1.731, 9.892], [2.876, 1.287, 7.346], [5.674, 1.362, 12.11], [8.455, 3.114, 7.412], [5.592, 3.574, 5.664], [2.254, 7.722, 10.388], [9.53, 8.482, 6.008], [0.432, 0.506, 7.337], [6.58, 5.996, 5.721], [1.726, 0.815, 5.059], [3.892, 7.988, 12.503], [4.114, 5.325, 6.655], [0.811, 6.047, 8.348], [7.326, 1.817, 5.383], [5.331, 5.659, 11.924], [5.645, 9.54, 11.258], [4.643, 0.354, 11.318], [5.922, 8.215, 10.357], [1.43, 6.865, 7.096], [7.197, 1.584, 11.513], [1.761, 5.754, 5.945], [7.697, 4.396, 11.267], [10.421, 3.513, 8.939], [8.563, 4.352, 5.113], [6.101, 4.529, 11.09], [5.712, 1.647, 7.497], [4.621, 8.134, 9.396], [5.797, 2.002, 5.926], [8.799, 8.335, 11.896], [2.737, 7.598, 7.726], [9.898, 2.016, 5.417], [8.707, 2.944, 19.9], [10.181, 9.943, 21.285], [0.375, 4.362, 13.484], [10.183, 2.944, 21.285], [2.344, 8.193, 20.182], [2.548, 8.259, 18.083], [0.977, 4.692, 21.652], [3.457, 6.443, 19.897], [1.702, 2.882, 15.897], [6.178, 6.445, 19.703], [9.036, 1.195, 21.713], [3.785, 4.694, 21.711], [8.705, 6.447, 19.901], [5.098, 7.192, 15.382], [3.223, 3.129, 17.145], [0.343, 1.525, 15.479], [0.976, 8.194, 21.655], [6.288, 7.054, 11.546], [6.177, 9.944, 19.704], [5.547, 0.726, 15.806], [6.778, 10.046, 16.971], [9.12, 6.466, 17.472], [0.93, 2.943, 19.697], [6.225, 1.193, 21.66], [3.459, 2.944, 19.896], [9.036, 8.196, 21.714], [4.931, 2.942, 21.287], [4.583, 0.305, 17.644], [7.594, 1.195, 20.189], [3.784, 1.194, 21.71], [10.229, 6.706, 14.081], [1.136, 1.381, 13.5], [7.596, 4.694, 20.187], [3.954, 5.858, 11.138], [3.913, 8.635, 14.344], [2.696, 10.077, 17.214], [0.928, 9.942, 19.698], [5.128, 8.138, 17.837], [0.928, 6.444, 19.698], [9.037, 4.696, 21.712], [10.731, 8.417, 15.098], [7.592, 8.195, 20.19], [2.346, 4.692, 20.182], [9.808, 2.029, 17.094], [5.548, 4.891, 15.452], [9.181, 4.968, 14.587], [2.594, 7.824, 15.621], [4.928, 9.943, 21.288], [10.519, 7.636, 16.86], [7.381, 4.006, 14.932], [8.829, 4.645, 18.288], [7.065, 8.378, 15.862], [2.345, 1.194, 20.181], [10.181, 6.444, 21.284], [4.963, 2.814, 16.101], [6.226, 4.693, 21.657], [9.451, 2.596, 14.332], [4.929, 6.442, 21.287], [6.18, 2.943, 19.703], [3.686, 6.846, 17.036], [10.234, 4.904, 16.272], [8.784, 9.063, 14.989], [3.783, 8.194, 21.709], [3.636, -0.058, 15.36], [0.976, 1.194, 21.652], [5.547, 5.653, 17.35], [2.102, 4.516, 18.088], [2.297, 1.416, 17.994], [10.491, 3.618, 17.879], [3.456, 9.944, 19.898], [8.705, 9.945, 19.901], [6.224, 8.194, 21.662], [0.913, 10.221, 16.075], [1.88, 4.538, 14.888], [5.624, 9.699, 18.115], [1.68, 4.165, 10.359], [0.622, 5.844, 13.14], [5.889, 9.465, 14.549], [6.086, 6.897, 18.172], [7.564, 7.69, 17.944], [1.736, 9.264, 13.675], [7.084, 1.339, 14.721], [7.982, 7.065, 11.863], [7.617, 10.277, 13.801], [10.558, 2.826, 13.036], [3.501, 4.96, 15.94], [7.886, 2.568, 14.606]]}, "run_times": ["melt and quench of 2 cells with the learned potential PET-MAD, 64 runs (159 atoms): 2,230 to 5,603 s each on 4 vCPUs (AMD EPYC, Intel Xeon).", "r²SCAN relaxation, 128 runs (159 atoms): 107 to 1,411 s each on 16 vCPUs (AMD EPYC, Intel Xeon).", "HSE06 single point, 4 runs (159 atoms): 487 to 757 s each on 16 vCPUs (AMD EPYC, Intel Xeon)."]}